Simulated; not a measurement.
{"formula": "CaV2O6", "space_group": "C2/m", "property": "core-level binding energy in X-ray photoemission", "of": {"line": "O 1s"}, "method": {"name": "HSE06 without the valence electrons' spin–orbit coupling, with a core electron taken out of one atom in a supercell of 54 atoms, and the valence electrons relaxed (ΔSCF)", "program": "dft", "known_error": "In our tests without moments, this calculation in HSE06 missed 25 measured lines of B to Ti by 0.45 eV on average, mostly on the low side."}, "notes": ["The hole leaves the supercell charged. The DFT code adds 0.61 eV for its periodic images, with the electrons' permittivity of 3.3 to 4.3 that it gives in r²SCAN.", "Counted from the valence band's top, an energy tells as much of that top as of the atom's charge, and a spectrum that is counted from the Fermi level would lie higher.", "The sites of O are numbered as the structure lists them, and a value without a site is the mean over its atoms.", "The energies are the calculation's own, with no measured line to set their scale. In the supercell, the DFT code's search for a lower state of the electrons was off. Satellites, vibrations and surfaces are left out.", "The remaining notes are on the crystal's structure and ground state.", "In our tests on thirteen oxides of pentavalent V, the gap in r²SCAN was from 13% narrower than the measured one to 30% wider, and more often wider."], "caution": "The crystal's structure or ground state is in some doubt; see the notes after the results.", "structure": {"cell": {"a": 10.114, "b": 3.636, "c": 7.131, "beta": 103.5}, "sites": [["Ca", "2a", 0, 0, 0], ["V", "4i", 0.2362, 0, 0.6712], ["O", "4i", 0.0902, 0, 0.7284], ["O", "4i", 0.246, 0, 0.3964], ["O", "4i", 0.3601, 0, 0.874]], "relaxed_in": "r²SCAN", "starting_structure": "a calculated one from the Materials Project"}, "values": {"binding_energy_from_the_valence_band_top_eV": 526.4, "binding_energy_from_the_valence_band_top_by_site_eV": {"O1": 526.42, "O2": 526.52, "O3": 526.26}, "counted_from": "the valence band's top"}, "ground_state": {"method": "r²SCAN", "program": "dft", "energy_above_hull_meV_per_atom": 0, "magnetic_order": "none"}, "notes_on_the_results": {"notes": ["The same calculation in plain r²SCAN gives a mean of 527.79 eV. Part of that difference is the core's own, and alike in all of the element's crystals.", "The remaining notes are on the crystal's structure and ground state.", "Only estimates put some other structures of this formula higher, so one may still be lower. They rest partly on stored DFT results in the DFT code's r²SCAN and the DFT code's r²SCAN+rVV10, shifted by a fit to the scale of the DFT code's r²SCAN, and partly on a structure that a learned potential relaxed, and DFT didn't."]}, "run_times": {"this_property": ["HSE06 single point (9 atoms, 60 k-points): 11 s on 16 vCPUs (AMD EPYC).", "r²SCAN DFPT permittivity and Born charges with their ground state (9 atoms, 100 k-points, 100-point k-mesh for the density and further k-points of its own for the field's response): 9 s on 16 vCPUs (AMD EPYC).", "pydefect, image-charge correction: 2 s on 4 vCPUs (AMD EPYC).", "HSE06 ΔSCF core-level binding energy from a ground state and a spin-polarised core-hole run, 3 runs (54 atoms, 9 k-points): 23 to 25 min each on 16 vCPUs (AMD EPYC), summing to 73 min.", "r²SCAN single point (9 atoms, 54 k-points): 8 s on 4 vCPUs (AMD EPYC).", "r²SCAN ΔSCF core-level binding energy from a ground state and a spin-polarised core-hole run, 3 runs (54 atoms, 9 k-points): 57 to 73 s each on 16 vCPUs (AMD EPYC), summing to 3.2 min.", "Together these used 21 vCPU-hours."]}}